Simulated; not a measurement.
{"formula": "La3YN4", "space_group": "P2/c", "property": "band gap under pressure", "method": {"name": "r²SCAN, from cells of slightly less and more volume with the shape and atoms relaxed, at 0 K", "program": "dft", "known_error": "In our tests of r²SCAN on nine mostly stiff crystals without moments, the gap's dE/d ln V was on average 1.0 eV from the measured one and its dE/dP 7 meV per GPa, though a soft crystal's error per GPa can be many times that."}, "caution": "Some of these results are doubtful; see the notes after them.", "values": {"gap_slope_with_pressure_meV_per_GPa": -47.1, "gap_slope_with_log_volume_eV": 6.32, "least_direct_gap_slope_with_log_volume_eV": null, "hydrostatic_bulk_modulus_GPa": 134}, "structure": {"cell": {"a": 6.376, "b": 7.37, "c": 6.369, "beta": 109.49}, "sites": [["La", "2e", 0, 0.1224, 0.25], ["La", "2e", 0, 0.6303, 0.25], ["La", "2f", 0.5, 0.3702, 0.25], ["Y", "2f", 0.5, 0.8762, 0.25], ["N", "4g", 0.2528, 0.361, 0.5099], ["N", "4g", 0.263, 0.1232, 0.9961]], "relaxed_in": "r²SCAN", "starting_structure": "a calculated one from the Alexandria database"}, "ground_state": {"method": "r²SCAN", "program": "dft", "energy_above_hull_meV_per_atom": 44, "band_gap_eV": 0.39, "magnetic_order": "none"}, "notes_on_the_results": {"notes": ["With 1% less and more volume (steps of 0.01 in ln V), and the shape and atoms relaxed, the pressure changes by +1.38 and −1.30 GPa, which is a bulk modulus of 134 GPa. Each 1% of volume changes a by 0.30%, b by 0.36% and c by 0.32%, and the angles too.", "The r²SCAN gap changes by −66 meV when squeezed and by +61 meV when stretched, so dE/d ln V is 6.32 eV and dE/dP is −47.1 meV per GPa.", "The least direct gap changes by −66 meV when squeezed and by +79 meV when stretched. Those make no single slope. The squeezed side alone gives a dE/d ln V of 6.58 eV and the stretched side 7.91, and neither counts as a result.", "The remaining notes are on the crystal's structure and ground state.", "In r²SCAN, a gap as narrow as this crystal's is often half the real one, or less."]}, "run_times": {"this_property": ["r²SCAN relaxation in a fixed cell, 7 runs (16 atoms, 128 k-points): from 18 s (1 step) to 31 s (5 steps) on 16 vCPUs (AMD EPYC), summing to 2.7 min.", "r²SCAN single point with band energies, 3 runs (16 atoms, 72 k-points, bands at 54 k-points): 11 to 13 s each on 16 vCPUs (AMD EPYC), summing to 36 s.", "Together these used 53 vCPU-minutes."]}}